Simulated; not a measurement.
{"formula": "GdTaO4", "space_group": "I4_1/a", "property": "altermagnetism and spin splitting", "method": {"name": "r²SCAN", "program": "dft", "known_error": "Its classing of a given order agreed with a second analysis for all 137 antiferromagnets in our tests, so it is as sure as the calculated order and structure."}, "notes": ["In the calculated order, spins are opposed in all of the Gd–Gd pairs at 3.82 Å and in none at 5.25 Å. The real crystal's pattern can be another.", "The values leave out spin–orbit coupling.", "The remaining notes are on the crystal's structure and ground state.", "In a wide-gap oxide of Ti, V, Nb, Ta, Mo or W, the gap in r²SCAN is typically 0 to 15% below the measured edge of absorption, by our tests.", "r²SCAN can choose the wrong magnetic order, or give one to a crystal that really has none."], "structure": {"origin_choice": 2, "cell": {"a": 5.25, "c": 11.115}, "sites": [["Gd", "4a", 0, 0.25, 0.125], ["Ta", "4b", 0, 0.25, 0.625], ["O", "16f", 0.175, 0.0033, 0.7146]], "relaxed_in": "r²SCAN", "starting_structure": "a guess, made by putting other elements into another crystal's structure, and relaxing or resizing it with learned potentials"}, "values": {"is_altermagnet": false, "largest_spin_moment_within_a_sphere_μB": 6.89}, "ground_state": {"method": "r²SCAN", "program": "dft", "energy_above_hull_meV_per_atom": 16, "magnetic_order": "antiferromagnetic"}, "notes_on_the_results": {"notes": ["It isn't an altermagnet, since an inversion takes one spin's atoms to the other's, which makes the two spins' bands the same at every k-point. None of the orders that were searched is one.", "The remaining notes are on the crystal's structure and ground state.", "The crystal lies 16 meV per atom above another structure of this formula, one from the Materials Project in space group P2/c."]}}